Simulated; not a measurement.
{"formula": "Nb4W3", "space_group": "Cm", "property": "plasma frequency and Fermi velocity", "method": {"name": "r²SCAN", "program": "The DFT code and BoltzTraP2 26.3.1", "known_error": "In our tests on 28 metals, its plasma frequencies missed the measured ones by 13% in the median and were mostly too high, most of all in the magnets Fe and FeSn, at 1.7 and 2.6 times the measured."}, "notes": ["BoltzTraP2 interpolated the bands from 1234 irreducible k-points. The sums over the Fermi surface are at 300 K, without spin–orbit coupling. The plasma frequency is Drude's, unscreened. All electrons are taken to have one mean free path λ, which isn't calculated. Correlations that make electrons heavier are left out."], "caution": "The crystal's structure or ground state is in some doubt; see the notes after the results.", "structure": {"cell": {"a": 10.279, "b": 3.221, "c": 7.247, "beta": 98.08}, "sites": [["Nb", "2a", 0, 0, 0], ["Nb", "2a", 0.1406, 0, 0.4319], ["Nb", "2a", 0.2832, 0, 0.8513], ["Nb", "2a", 0.7174, 0, 0.1462], ["W", "2a", 0.4261, 0, 0.2905], ["W", "2a", 0.5679, 0, 0.7114], ["W", "2a", 0.8611, 0, 0.5706]], "relaxed_in": "r²SCAN", "starting_structure": "a calculated one from the Alexandria database"}, "values": {"plasma_frequency_eV": 6.48, "rms_fermi_velocity_1e5_m_per_s": 6.03, "resistivity_times_mean_free_path_1e-16_ohm_m2": 7.82, "lowest_plasma_frequency_eV": 5.63, "highest_plasma_frequency_eV": 7.43, "resistivity_times_mean_free_path_along_best_axis_1e-16_ohm_m2": 5.91, "resistivity_times_mean_free_path_along_worst_axis_1e-16_ohm_m2": 10.3}, "ground_state": {"method": "r²SCAN", "program": "dft", "energy_above_hull_meV_per_atom": 15, "magnetic_order": "none"}, "notes_on_the_results": {"notes": ["The plasma frequency is 7.43 eV along b, 6.24 at 6° from c and 5.63 at 6° from the normal to the bc plane, with a root mean square of 6.48. On their own k-mesh, these sums have 0.75 states per eV and atom at the Fermi level.", "The resistivity times λ is 5.91 × 10⁻¹⁶ Ω m² along b, 8.51 at 7° from c and 10.3 at 7° from the normal to the bc plane, with a harmonic mean of 7.82.", "The remaining notes are on the crystal's structure and ground state.", "Another structure of this formula, one from OQMD in space group R-3m, lies 9 meV per atom below the crystal."]}, "run_times": {"this_property": ["r²SCAN single point with band energies, 5 runs (7 atoms, 384 k-points): from 10 s (bands at 162 k-points) to 30 s (bands at 1,234 k-points) on 16 vCPUs (AMD EPYC), summing to 86 s.", "BoltzTraP2, band interpolation and Boltzmann transport, 3 runs (7 atoms, 10 bands): from 14 s (162 irreducible k-points) to 16 s (1,234 irreducible k-points) on 4 vCPUs (AMD EPYC), summing to 44 s.", "Together these used 26 vCPU-minutes."]}}